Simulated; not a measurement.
{"formula": "SrRh2Sb2", "space_group": "P4/nmm", "property": "Bader charges", "method": {"name": "r²SCAN, with Bader's analysis of the density", "program": "our DFT code", "known_error": "In our tests on over 100 crystals, our DFT code's and VASP's mean charges of an element differed by 0.01 e in the median, and by about 0.3 e at most, in perchlorates, where our DFT code's match a calculation with all the electrons."}, "notes": ["Sites are numbered by element in the order of the structure's list, and are given only where an element's atoms differ by 0.05 e or more.", "A Bader charge is not an oxidation state: in a salt it's usually smaller, and in an alloy it also counts how the atoms share the space.", "Our own script averages the atoms' charges, and gives any maximum of the density on a bond between two like atoms of a non-metal or metalloid to those atoms.", "Electrons between the atoms, as in an electride, count as an atom's unless the density has a maximum there.", "The values leave out spin–orbit coupling."], "caution": "The crystal's structure or ground state is in some doubt; see the notes after the results.", "structure": {"origin_choice": 2, "cell": {"a": 4.579, "c": 10.55}, "sites": [["Sr", "2c", 0.25, 0.25, 0.2489], ["Rh", "2a", 0.75, 0.25, 0], ["Rh", "2c", 0.25, 0.25, 0.6225], ["Sb", "2b", 0.75, 0.25, 0.5], ["Sb", "2c", 0.25, 0.25, 0.8724]], "relaxed_in": "r²SCAN", "starting_structure": "a calculated one, made by putting other elements into a structure from the Materials Project or the Crystallography Open Database and relaxing it with the learned potential PET-OMat"}, "values": {"mean_charges_e": {"Sr": 1.42, "Rh": -0.76, "Sb": 0.05}, "charges_of_unlike_sites_e": {"Rh1": -0.62, "Rh2": -0.91, "Sb1": 0.12, "Sb2": -0.01}, "mean_basin_volumes_Å3": {"Sr": 18.6, "Rh": 22.1, "Sb": 23.9}}, "ground_state": {"method": "r²SCAN", "program": "our DFT code", "energy_above_hull_meV_per_atom": 0, "magnetic_order": "antiferromagnetic", "kind_of_order_is_decided_in_this_method": false}, "notes_on_the_results": {"notes": ["The remaining notes are on the crystal's structure and ground state.", "The magnetic order is undecided, since the lowest states are too close to rank with confidence. DFT often gives a metal weak moments that the real one lacks, so this one's may not be real.", "The ground state leaves out spin–orbit coupling, which is strong on Rh, and can change or remove the moments, and with them the order and any gap."]}, "run_times": {"this_property": ["Our DFT code, r²SCAN single point with Bader charges (20 atoms, 256 k-points, spin-polarised): 50 s on 16 vCPUs (AMD EPYC)."]}}